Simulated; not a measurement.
{"formula": "La2YZn2Ga2", "space_group": "R-3m", "property": "orbital make-up of the electronic states", "method": {"name": "r²SCAN, with Löwdin's projections of the states", "program": "our DFT code", "known_error": "In our tests on 61 crystals, our DFT code and VASP agreed within 0.05 eV on a centre and 1 point on a share nine times in ten, but another choice of orbitals often changes a share by 10 to 60% of itself, and typically moves a centre by 0.1 eV, or by 0.3 for an early metal's d and 0.7 for a metal's p."}, "notes": ["Our DFT code projects the states on free atoms' orbitals, made orthogonal by Löwdin's method, and our own script averages over energy, so counts and shares are approximate.", "A shell's centre is the mean energy of the middle 80% of its filled states, over all its element's atoms, and its marks are the means around their 10% and 90% points. Its count includes its share of the bonds, so a formally empty shell has one too.", "In our tests against measurement (in arXiv:1505.05245 and arXiv:2007.11150), r²SCAN put the d states of Zn and Cd 1.6 to 3.2 eV too high.", "Energies are from the Fermi level, and states are counted down to −12 eV, or −17 for La 5d, Y 4d, Zn 3d, Ga 4s and Ga 4p. A shell may have gaps between its marks, so its centre is a mean and needn't be a level. Weight in a distant band can pull a mark far out, and the centre too.", "Densities of states are of both spins, and are converged to about 5%, except beside narrow peaks and in dips. Those at the Fermi level are averaged over about 0.1 eV, so beside a steep edge they take in its tail.", "The rest of the states lies in shells that aren't named, such as most elements' outer s, or in no orbital, as between the atoms. Most metals' empty p shells aren't projected on, so their neighbours' counts and shares take in part of that weight.", "The d shells of La and Y are wide enough to take in part of the neighbours' states, so their weight in the filled states and at the Fermi level can be too high.", "The f shell of La is empty in the free atom, so its count is mixed in from other states, and its weight in the filled states and at the Fermi level depends much on the projection."], "structure": {"cell": {"a": 4.39, "c": 28.409}, "sites": [["La", "6c", 0, 0, 0.1346], ["Y", "3a", 0, 0, 0], ["Zn", "6c", 0, 0, 0.3984], ["Ga", "6c", 0, 0, 0.267]], "relaxed_in": "r²SCAN", "starting_structure": "a calculated one from the Alexandria database"}, "values": {"filled_shells": {"La 5d": {"electrons_per_atom": 2.5, "centre_eV": -1.91, "lower_mark_eV": -5.9, "upper_mark_eV": -0.4}, "La 4f": {"electrons_per_atom": 0.2, "centre_eV": -1.09, "lower_mark_eV": -3.2, "upper_mark_eV": -0.2}, "Y 4d": {"electrons_per_atom": 2.2, "centre_eV": -2.19, "lower_mark_eV": -6.5, "upper_mark_eV": -0.3}, "Zn 3d": {"electrons_per_atom": 9.9, "centre_eV": -7.61, "lower_mark_eV": -7.9, "upper_mark_eV": -7.3}, "Ga 4s": {"electrons_per_atom": 1.2, "centre_eV": -6.74, "lower_mark_eV": -8.3, "upper_mark_eV": -3.4}, "Ga 4p": {"electrons_per_atom": 2.8, "centre_eV": -2.3, "lower_mark_eV": -5.6, "upper_mark_eV": -0.8}}, "states_at_the_fermi_level_per_eV_per_atom": 0.71, "mean_states_per_eV_per_atom_in_ranges_from_the_fermi_level": {"−1.5 to 0 eV": 0.58, "−0.3 to 0 eV": 0.45, "0 to 0.3 eV": 0.67, "0 to 1.5 eV": 0.81}, "shares_at_the_fermi_level_percent": {"La 5d": 42, "Y 4d": 27, "Ga 4p": 9, "La 4f": 7, "Ga 4s": 1, "Zn 3d": 1, "the rest": 14}, "states_at_the_fermi_level_per_eV_per_atom_of_its_element": {"La 5d": 1.03, "La 4f": 0.16, "Y 4d": 1.34, "Zn 3d": 0.013, "Ga 4s": 0.015, "Ga 4p": 0.23}}, "ground_state": {"method": "r²SCAN", "program": "our DFT code", "energy_above_hull_meV_per_atom": 92, "magnetic_order": "none"}, "notes_on_the_results": {"notes": ["Within 1.5 eV of the Fermi level the density of states, per eV and atom and averaged over about 0.1 eV, is highest (1.33) at the upper end of that range. Within 1.5 eV of the Fermi level it is lowest (0.30) at −0.30 eV."]}, "run_times": {"this_property": ["Our DFT code, r²SCAN single point with density of states (7 atoms, 10×10×10 k-mesh, 17×17×17 k-mesh for the density of states): 38 s on 16 vCPUs (Intel Xeon)."]}}